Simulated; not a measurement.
{"formula": "ZrIBr", "space_group": "P2_1/m", "property": "refractive index and optical absorption", "method": {"name": "r²SCAN+rVV10 by independent particles, moved to HSE06's gap, without excitons, local fields, phonons or spin–orbit coupling", "program": "dft", "known_error": "In our tests on 54 crystals with direct gaps over 1.2 eV, it missed the refractive index measured below the gap by 3% on average, while Abbe numbers were about a quarter too high, and absorption near the edge was often only half the measured."}, "notes": ["Coordinates of k are in the reciprocal axes of the conventional cell."], "caution": "Some of these results are doubtful; see the notes after them.", "structure": {"cell": {"a": 6.709, "b": 3.625, "c": 7.123, "beta": 91.17}, "sites": [["Zr", "2e", 0.1866, 0.25, 0.0061], ["I", "2e", 0.5829, 0.25, 0.2384], ["Br", "2e", 0.9113, 0.25, 0.7163]], "relaxed_in": "r²SCAN+rVV10", "starting_structure": "a calculated one from the Alexandria database"}, "values": {"refractive_index_at_long_wavelengths": 3.22, "electronic_permittivity": 10.9, "refractive_index_at_589_nm": 3.09, "refractive_index_at_589_nm_by_polarisation": {"along c": 2.56, "along b": 3.15, "along a": 3.56}, "birefringence_at_long_wavelengths": 1.806, "birefringence_at_589_nm": 1.001, "abbe_number": null, "onset_of_direct_absorption_at_1_per_μm_eV": 0.73, "onset_above_band_gap_eV": 0.13, "onset_of_direct_absorption_at_10_per_μm_eV": 1.25, "direct_absorption_at_589_nm_per_μm": 13, "efficiency_of_an_ideal_solar_cell_0.5_μm_thick_by_direct_absorption_percent": 17.7}, "ground_state": {"method": "r²SCAN+rVV10", "program": "dft", "energy_above_hull_meV_per_atom": 31, "magnetic_order": "none"}, "notes_on_the_results": {"notes": ["Every transition is moved up by 0.37 eV, which makes the least direct gap 0.71 eV, as in HSE06. The band gap in HSE06 is 0.60 eV, and without phonons nothing is absorbed between the two.", "The transition across r²SCAN+rVV10's least direct gap, at a point near k = (0, 0.16, 0.5), is weak: its Kane energy 2|p|²/m is 0.12 eV, as a mean over polarisations. The first transition at that point whose mean Kane energy is 1 eV or more lies 1.97 eV higher.", "Some polarisation reaches 1 per μm at 0.71 eV, and at 1.15 eV all of them do, a spread of 0.43 eV. The first polarisation lies at 22° from a and the last at 18° from c, 85° apart.", "Up to 8 eV, the mean ε₂, smoothed by 0.1 eV, has peaks of 12 at 1.4 eV, 5.8 at 2.4 eV, 8.9 at 3.2 eV and 8.4 at 7.2 eV.", "Light of 589 nm lies above the direct gap, so the index there is the real part of a complex one, which we haven't tested and which can change fast with the wavelength. The mean index rises by 0.1492 from 656 to 486 nm, for an Abbe number of 14.1, which doesn't count, since the crystal absorbs at or near those wavelengths.", "The mean indices, the absorption, its onsets and the efficiency are from n and k averaged over the three principal polarisations, whose permittivities are the eigenvalues of the complex tensor. The electronic permittivity is the mean of those eigenvalues in the static limit, and so needn't be the mean index squared. At 589 nm the three polarisations have indices of 2.56, 3.15 and 3.56, and coefficients 4πk/λ of 0.75, 34 and 2.4 per μm. The onsets that are given for single polarisations are for linear ones, which needn't be these. Where the polarisations differ much, a real film or powder can be far from their mean, depending on its grains' size and orientation.", "Sunlight (AM1.5G) offers 62.1 mA/cm² above the band gap of 0.60 eV, of which a film 500 nm thick on a mirror, with no reflection at its front, absorbs 57.9 by direct transitions. With only the radiative loss of a perfect absorber with that gap, a film's efficiency would be 17.7%. That is as uncertain as the absorption near the edge.", "The shift exceeds the gap that it corrects, so the strength of the absorption near the edge is uncertain. Local fields would lower the index and the absorption most for light polarised perpendicular to its layers. In our tests on four layered semiconductors, that index less the one within the layers was 0.2 to 0.6 too high, so a large birefringence may be half the real one, and a small one many times too small or of the wrong sign. If p, d or f levels of I form a band edge, spin–orbit coupling mixes them, which can brighten a weak or forbidden transition, though not one that parity forbids, and can shrink the spread between polarisations.", "Where absorption is strong near so narrow a direct gap, a small error in that gap changes the index greatly, even at long wavelengths. So the index, the permittivity and any birefringence may be far off.", "The onsets share the error of HSE06's gap. In our tests on 27 semiconductors to which it gave under 1 eV, HSE06 missed the measured gap by 0.2 eV on average.", "The remaining notes are on the crystal's structure and ground state.", "In r²SCAN+rVV10, a gap as narrow as this crystal's is often half the real one, or less."]}, "run_times": {"this_property": ["HSE06 single point with band energies, 2 runs (6 atoms, 96 k-points): 16 s (bands at 6 k-points) and 18 s (bands at 7 k-points) on 16 vCPUs (AMD EPYC).", "r²SCAN+rVV10 single point with independent-particle optics (6 atoms, 192 k-points, 96-point k-mesh for the optics, 78 bands, k·p interpolation between the k-points): 34 s on 4 vCPUs (AMD EPYC).", "r²SCAN+rVV10 single point with independent-particle optics (6 atoms, 192 k-points, 1 k-point for the optics, 19 empty bands): 17 s on 4 vCPUs (AMD EPYC).", "Together these used 12 vCPU-minutes."]}}